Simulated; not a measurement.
{"formula": "Ba3Mg", "space_group": "P4/mmm", "property": "magnetic moments under pressure", "method": {"name": "r²SCAN, from cells of slightly less and more volume with the shape and atoms relaxed, at 0 K", "program": "dft", "known_error": "In our tests of r²SCAN on three strongly magnetic metals, the net moment's fall with pressure was within 12% of the measured one in two of them, but three times too small in YFe₂, and in 29 crystals whose d ln m/d ln V was 1 or more, another meta-GGA found no magnetic order in half, and typically differed by a factor of two in the rest."}, "caution": "The crystal's structure or ground state is in some doubt; see the notes after the results.", "structure": {"cell": {"a": 4.434, "c": 11.25}, "sites": [["Ba", "1a", 0, 0, 0], ["Ba", "2h", 0.5, 0.5, 0.3139], ["Mg", "1b", 0, 0, 0.5]], "relaxed_in": "r²SCAN", "starting_structure": "a calculated one from the Alexandria database"}, "values": {"log_moment_slope_with_log_volume": 0.56, "hydrostatic_bulk_modulus_GPa": 10.7}, "ground_state": {"method": "r²SCAN", "program": "dft", "energy_above_hull_meV_per_atom": 10, "magnetic_order": "ferrimagnetic", "kind_of_order_is_decided_in_this_method": false}, "notes_on_the_results": {"notes": ["With 2% less and more volume (steps of 0.02 in ln V), and the shape and atoms relaxed, in the same magnetic order, the pressure changes by +0.22 and −0.21 GPa, which is a bulk modulus of 10.7 GPa. Each 1% of volume changes a by 0.33% and c by 0.35%.", "The integral of the spin density's size, which is 0.40 μB per atom, changes by −1.18% when squeezed and by +1.07% when stretched, so d ln m/d ln V is 0.56. The net moment changes by −0.006 and +0.005 μB per formula unit.", "The remaining notes are on the crystal's structure and ground state.", "DFT often gives a metal weak moments that the real one lacks, so this one's may not be real."]}, "run_times": {"this_property": ["r²SCAN relaxation in a fixed cell, 5 runs (4 atoms, 968 k-points, spin-polarised): from 20 s (1 step) to 32 s (3 steps) on 16 vCPUs (AMD EPYC), summing to 2.1 min."]}}